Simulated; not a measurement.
{"formula": "BaAu2SiSeS3", "space_group": "P1", "property": "dielectric response", "method": {"name": "r²SCAN perturbation theory for the field, and r²SCAN+rVV10 finite displacements for the vibrations, at 0 K", "program": "dft", "known_error": "In our tests against measurements, in r²SCAN, electronic permittivities over 5, in transition metals' compounds, were typically 16% too high (12 crystals), and static ones under 20 in those compounds were 13% off (10, mostly measured at room temperature)."}, "notes": ["In our tests on crystals that have gaps under 1.5 eV and no Pb or Bi, the electronic permittivity was up to 40% off.", "The indices and the reflectance, at normal incidence, hold well below the gap and above the vibrations, and the polarisability is by Clausius and Mossotti's relation. A single permittivity is a mean over directions, and the single index and the reflectance follow from the mean electronic permittivity. The principal indices are listed lowest first, and the birefringence is their spread.", "Tensors have x along a and y in the plane of a and b, and a Born tensor is that of the atom at its site's listed position, with a row for each direction of the field. An element's sites are numbered in the structure's order.", "The listed frequencies are harmonic, at Γ and transverse, with each degenerate set given once. Stability away from Γ wasn't calculated.", "The static permittivity is for a cell that keeps its shape, so it leaves out any part from a piezoelectric strain.", "The values leave out spin–orbit coupling."], "caution": "The crystal's structure or ground state is in some doubt; see the notes after the results.", "values": {"static_permittivity": 11.8, "electronic_permittivity": 6.16, "ionic_permittivity": 5.66, "refractive_index": 2.48, "principal_refractive_indices": [2.38, 2.446, 2.612], "birefringence": 0.232, "reflectance_below_the_gap": 0.181, "electronic_polarisability_Å3_per_formula_unit": 29.9, "static_permittivity_tensor": [[12.9, 0.6, 0.3], [0.6, 10.7, 2.1], [0.3, 2.1, 11.8]], "electronic_permittivity_tensor": [[6.82, 0.02, 0.08], [0.02, 5.72, 0.12], [0.08, 0.12, 5.94]], "born_charges_e": [{"site": "Ba", "mean": 2.92, "tensor": [[2.27, -0.03, -0.01], [-0.03, 3.29, -0.21], [-0.04, -0.2, 3.18]]}, {"site": "Au1", "mean": 0.49, "tensor": [[0.77, -0.09, -0.02], [-0.12, 0.32, 0.27], [-0.07, 0.3, 0.37]]}, {"site": "Au2", "mean": 0.41, "tensor": [[0.73, 0.1, 0.15], [0.1, 0.26, 0.29], [0.2, 0.3, 0.23]]}, {"site": "Si", "mean": 2.7, "tensor": [[3.49, -0.07, 0.03], [-0.06, 2.3, -0.55], [-0.05, -0.58, 2.3]]}, {"site": "Se", "mean": -1.45, "tensor": [[-1.61, 0.16, 0.53], [0.25, -1.25, 0.04], [0.1, 0.04, -1.51]]}, {"site": "S1", "mean": -1.69, "tensor": [[-1.87, -0.11, -0.66], [-0.19, -1.26, 0.07], [-0.2, 0.09, -1.94]]}, {"site": "S2", "mean": -1.66, "tensor": [[-1.9, 0.66, 0.13], [0.23, -1.8, 0.04], [0.19, 0.02, -1.28]]}, {"site": "S3", "mean": -1.7, "tensor": [[-1.88, -0.63, -0.15], [-0.16, -1.86, 0.06], [-0.13, 0.02, -1.36]]}], "infrared_active_frequencies_cm-1": [34, 38, 52, 66, 73, 88, 100, 124, 133, 157, 181, 191, 213, 225, 302, 316, 322, 341, 440, 486, 504], "permittivity_that_each_adds": [1.49, 1.44, 0.05, 0.3, 0.15, 0.0, 0.54, 0.39, 0.31, 0.11, 0.02, 0.04, 0.03, 0.12, 0.0, 0.04, 0.07, 0.04, 0.19, 0.2, 0.11], "other_optical_frequencies_cm-1": [], "highest_polar_longitudinal_frequency_cm-1": 519}, "structure": {"cell": {"a": 6.352, "b": 6.367, "c": 6.447, "alpha": 77.94, "beta": 60.27, "gamma": 61.08}, "sites": [["Ba", "1a", 0, 0, 0], ["Au", "1a", 0.4895, 0.3261, 0.6818], ["Au", "1a", 0.5009, 0.692, 0.3294], ["Si", "1a", 0.9874, 0.5014, 0.5129], ["Se", "1a", 0.3658, 0.4876, 0.1703], ["S", "1a", 0.0194, 0.5103, 0.827], ["S", "1a", 0.6451, 0.8274, 0.5206], ["S", "1a", 0.9611, 0.1812, 0.5011]], "relaxed_in": "r²SCAN+rVV10", "starting_structure": "a calculated one from the Open Quantum Materials Database"}, "ground_state": {"method": "r²SCAN+rVV10", "program": "dft", "energy_above_hull_meV_per_atom": 68, "magnetic_order": "none"}, "notes_on_the_results": {"notes": ["Of the 5.66 that the ions add to the mean permittivity, 1.49 comes from the vibration at 34 cm⁻¹ (kinetic energy 54% Ba and 28% Au), 1.44 from that at 38 cm⁻¹ (57% Ba and 27% Au) and 0.54 from that at 100 cm⁻¹ (31% Se, 25% S, 17% Si, 15% Au and 13% Ba). The polar vibrations' mean frequency, weighted by what each adds and taken over inverse squares, is 48 cm⁻¹.", "The lowest optical vibration's kinetic energy is 54% Ba and 28% Au, and the highest one's 64% Si and 36% S.", "The remaining notes are on the crystal's structure and ground state.", "At its size, the gap in r²SCAN+rVV10 is typically 20 to 40% too narrow, by our tests, and can be under half the real one."]}, "run_times": {"this_property": ["r²SCAN+rVV10 finite-difference Γ-point phonons with their ground state (8 atoms, 120 k-points): 3.4 min on 16 vCPUs (Intel Xeon).", "r²SCAN DFPT permittivity and Born charges with their ground state (8 atoms, 120 k-points, further k-points of its own for the field's response): 79 s on 16 vCPUs (Intel Xeon).", "Together these used 75 vCPU-minutes."]}}